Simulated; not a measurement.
{"series": "Scattering at RhAl(110), with an ordered layer", "what_changes": "the layer", "about": "These values are gathered from the members' own records, and the series may have further members that aren't given here. A pair of members is compared in the methods that have both. The methods disagree on it if two put it in opposite orders, each by more than any stated margin, and it's otherwise too close to tell if one is within that margin. Signs are counted likewise. A percentage is null where the mean size is within the margin. Agreement between methods doesn't show that they're right.", "quantities": [{"quantity": "drift_lost", "methods_and_checks": [{"for": ["flat and bare"], "about": "Plane-wave PAW DFT in the DFT code gave the probabilities with which the face reflects each Bloch state at the Fermi level of a half-infinite crystal into each other one. Boltzmann's equation then gave what that costs a current along the face, with the crystal's own band velocities and one mean free path for all states. Nothing is fitted. Each face is flat, and was relaxed in r²SCAN in its smallest repeat. All methods share those structures. Faces and their endings were chosen by their geometry, and not by their energies. drift_lost is 0 for a face that keeps every electron's velocity along it, and 1 for a diffuse one, and it passes 1 where electrons are turned back. One minus it is the specularity that gives a thick film the same resistivity under Fuchs' boundary condition on this crystal's own Fermi surface. That isn't the one that the free-electron formula would fit, nor the share that keeps its wavevector. The added resistivity times the thickness is for one such face on a film that is much thicker than the mean free path, and doesn't depend on that path. Both are means over the current's directions in the face, unless one is named. A point defect's cross-section is the rise in drift_lost over the flat bare face's, times the area for each defect. The atoms are frozen. Left out are roughness on scales beyond the cell, any conduction by surface states or by a covering layer itself, collisions while an electron lingers at the face, and a thin film's own quantised bands. This method missed its lab check. The main method differed from 14 measured rises in resistivity of thin single-crystal films, of 6 elemental metals, by a factor of 1.8 on average (all too low), with a guessed roughness or cover and the other face diffuse. In the one magnet it was over fourfold too low. It differed from 12 measured effects of covering or roughening a face by a factor of 2.0 on average, and on differences between one metal's covers did hardly better than predicting none. Nearly all of those measurements are from one laboratory. No compound has a firm check. Earlier calculations of scattering at faces missed too. For adsorbates in eight small cells, a cutoff of 570 eV, a thicker slab and a denser self-consistent mesh each moved drift_lost by at most 1.5%, four times the summed k-points by at most 3% (but one bare face's by 7%), and a deeper and finer relaxation by at most 6%. Cells 1.5 times as wide moved it by at most 3% for four rough faces and by +13% for an oxidised one, and raised four lone adsorbates' cross-sections by 0 to 23%. A smearing of 0.2 eV can itself change a face's reflections. Quantum wave packets, in tight-binding models fitted to DFT, were run on wide unrelaxed films 4 to 10 nm thick, with a lifetime of 15 fs. Their rise over the bulk's resistivity was the following multiple of this model's for the same finite film: 1.07 to 1.4 for rough Cu(111) and Cu(100), 1.4 to 1.6 for rough Rh(111), 1.6 to 2.4 for rough Mo(100), 0.8 to 0.9 for flat Cu(111), 1.2 to 1.3 for flat Rh(111), and 1.6 to 1.9 for flat Mo(100). On flat Cu(100) they gave a rise of 2 to 4%, where this model gives under 0.5%."}, {"for": ["an ordered layer of H, with one on each of the face's smallest repeats", "an ordered layer of O, with one on each of the face's smallest repeats"], "about": "Plane-wave PAW DFT in the DFT code gave the probabilities with which the face reflects each Bloch state at the Fermi level of a half-infinite crystal into each other one. Boltzmann's equation then gave what that costs a current along the face, with the crystal's own band velocities and one mean free path for all states. Nothing is fitted. Structures were relaxed in r²SCAN (with rVV10 under a sheet), in cells about 1 nm wide, but for steps and ordered layers. A learned potential first relaxed any defects and roughness, and annealed or melted any cover that was laid at random, which may have ordered. All methods share those structures. Faces and their endings were chosen by their geometry, and not by their energies. drift_lost is 0 for a face that keeps every electron's velocity along it, and 1 for a diffuse one, and it passes 1 where electrons are turned back. One minus it is the specularity that gives a thick film the same resistivity under Fuchs' boundary condition on this crystal's own Fermi surface. That isn't the one that the free-electron formula would fit, nor the share that keeps its wavevector. The added resistivity times the thickness is for one such face on a film that is much thicker than the mean free path, and doesn't depend on that path. Both are means over the current's directions in the face, unless one is named. A point defect's cross-section is the rise in drift_lost over the flat bare face's, times the area for each defect. The atoms are frozen. Left out are roughness on scales beyond the cell, any conduction by surface states or by a covering layer itself, collisions while an electron lingers at the face, and a thin film's own quantised bands. This method missed its lab check. The main method differed from 14 measured rises in resistivity of thin single-crystal films, of 6 elemental metals, by a factor of 1.8 on average (all too low), with a guessed roughness or cover and the other face diffuse. In the one magnet it was over fourfold too low. It differed from 12 measured effects of covering or roughening a face by a factor of 2.0 on average, and on differences between one metal's covers did hardly better than predicting none. Nearly all of those measurements are from one laboratory. No compound has a firm check. Earlier calculations of scattering at faces missed too. For adsorbates in eight small cells, a cutoff of 570 eV, a thicker slab and a denser self-consistent mesh each moved drift_lost by at most 1.5%, four times the summed k-points by at most 3% (but one bare face's by 7%), and a deeper and finer relaxation by at most 6%. Cells 1.5 times as wide moved it by at most 3% for four rough faces and by +13% for an oxidised one, and raised four lone adsorbates' cross-sections by 0 to 23%. A smearing of 0.2 eV can itself change a face's reflections. Quantum wave packets, in tight-binding models fitted to DFT, were run on wide unrelaxed films 4 to 10 nm thick, with a lifetime of 15 fs. Their rise over the bulk's resistivity was the following multiple of this model's for the same finite film: 1.07 to 1.4 for rough Cu(111) and Cu(100), 1.4 to 1.6 for rough Rh(111), 1.6 to 2.4 for rough Mo(100), 0.8 to 0.9 for flat Cu(111), 1.2 to 1.3 for flat Rh(111), and 1.6 to 1.9 for flat Mo(100). On flat Cu(100) they gave a rise of 2 to 4%, where this model gives under 0.5%."}], "members": [{"member": "flat and bare", "note": "Its values are averaged over the thermal window at 300 K, and aren't the Fermi level's alone. With one lifetime in place of one path, its drift_lost in r²SCAN is 0.09.", "r²SCAN": 0.102, "PBEsol": 0.107, "LAK": 0.093}, {"member": "an ordered layer of H, with one on each of the face's smallest repeats", "note": "It has one in each 12.6 Å². The layer's amount and order were imposed, and its stability wasn't tested. The layer was given the face's own period, so it can change no wavevector along it, as one with a moiré or with disorder could.", "r²SCAN": 0.103, "PBEsol": 0.108, "LAK": 0.095}, {"member": "an ordered layer of O, with one on each of the face's smallest repeats", "note": "It has one in each 12.6 Å². The layer's amount and order were imposed, and its stability wasn't tested. The layer was given the face's own period, so it can change no wavevector along it, as one with a moiré or with disorder could.", "r²SCAN": 0.125, "PBEsol": 0.124, "LAK": 0.118}], "agreement": {"margin": 0.02, "all methods": {"on_each_member's_sign": {"agree": 3, "disagree": 0}, "on_each_pair's_order": {"agree": 0, "disagree": 0, "too_close_to_tell": 3}}, "PBEsol against r²SCAN": {"on_each_member's_sign": {"agree": 3, "disagree": 0}, "on_each_pair's_order": {"agree": 0, "disagree": 0, "too_close_to_tell": 3}, "mean_difference": 0.003, "mean_absolute_difference_as_percent_of_the_mean_size": 3.3, "mean_absolute_difference_in_changes_between_members_as_percent_of_their_mean_size": null}, "LAK against r²SCAN": {"on_each_member's_sign": {"agree": 3, "disagree": 0}, "on_each_pair's_order": {"agree": 2, "disagree": 0, "too_close_to_tell": 1}, "mean_difference": -0.008, "mean_absolute_difference_as_percent_of_the_mean_size": 7.3, "mean_absolute_difference_in_changes_between_members_as_percent_of_their_mean_size": null}}}]}